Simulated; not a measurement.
{"material": "amorphous Zr₃₂Ta₂₇Al₂₆Hf₁₅ oxide", "family": "optical oxide films and glasses", "design": {"base": "Zr", "second": "Hf", "second_percent": 15, "third": "Ta", "third_percent": 27, "fourth": "Al", "fourth_percent": 26}, "nominal_atomic_percent": {"Al": 8.65, "Hf": 4.99, "O": 66.72, "Ta": 8.99, "Zr": 10.65}, "method": "One cell of this glass, which learned potentials quenched from the melt and DFT then relaxed. One cell's values scatter about the glass's. Springs kept the hot anions from pairing. So fast a quench leaves more disorder than a real glass has, and the composition may really crystallise or unmix. VASP then calculated the cells in r²SCAN+rVV10 at one k-point, without spin. A cell counts as relaxed if no force is over 0.15 eV/Å. A learned potential proposes how the ions follow a strain or a field, and directions in which it slides are pinned. That can leave one cell's modulus a fifth too high. The moduli are Voigt's averages, an upper bound. Neighbours are counted within 1.32 times the cation's usual distance to its three nearest anions, and their means are over the cations. The mean bond length averages each kind of bond's median. The formation energy is from the elements' crystals and molecules, whose runs had their own cutoff and k-meshes, with no correction. The electrons' responses are plain r²SCAN's. The spectrum is of independent electrons on a finer mesh, with the empty bands raised by HSE06's shift. Tauc's line is fitted where α is 30,000 to 200,000 per cm, and no gap is given where it ends well below the cells' lowest transitions. The index is at 633 nm, from ε∞ in a finite field, with that spectrum's dispersion.", "check_against_measurements": {"summary": "Against measurements on dense films and bulk glasses of oxides and oxynitrides, this method's mean error, and its root-mean-square error in a change, were: density 1% low and 5% (45 cases); Young's modulus 18% low and 21% (29 cases); index 1% high and 3% (34 cases); dielectric constant κ 3% low and 37% (76 cases); Tauc gap 13% low and 23% (31 cases, and 1 with no value). Over amorphous materials of all sorts, they were 1% high and 2% for 50 bond lengths, and 1% high and 13% for 53 coordination numbers. No formation energy or thermal conductivity was compared.", "properties": {"density": {"bar": "met", "least_change_taken_as_resolved": "12%"}, "Young's modulus": {"bar": "missed, with an error in a change of 21% (23% among films), against a bar of 11% and 64% for predicting no change", "least_change_taken_as_resolved": "26%"}, "refractive index": {"bar": "missed, with an error in a change of 4.1% among films, against a bar of 3.5% and 19% for predicting no change", "least_change_taken_as_resolved": "7%"}, "dielectric constant κ": {"bar": "missed, with an error in a change of 37% (45% among films), against a bar of 15% and 90% for predicting no change", "least_change_taken_as_resolved": "57%"}, "Tauc gap": {"bar": "missed, with an error in a change of 23%, against a bar of 9% and 39% for predicting no change", "least_change_taken_as_resolved": "26%"}, "mean bond length": {"bar": "missed, with an error in a change of 2.7% among films, against a bar of 2% and 22% for predicting no change", "least_change_taken_as_resolved": "4%"}, "mean coordination number": {"bar": "missed, with an error in a change of 13% (15% among films), against a bar of 10% and 69% for predicting no change", "least_change_taken_as_resolved": "17%"}}}, "known_limit": "In the comparison with measurements, five of nine films with much La or Zr had a calculated κ of 1.6 to 1.8 times the measured one, though two of LaLuO₃ had a third too little. So a rise in κ that comes from adding either may not be real.", "atoms_in_the_cell": {"Al": 9, "Hf": 5, "O": 68, "Ta": 9, "Zr": 11}, "density_g_per_cm3": 6.628, "mean_coordination": 5.971, "mean_bond_length_angstrom": 2.028, "formation_energy_ev_per_atom": -3.36, "static_dielectric_constant": 19.128, "refractive_index": 2.088, "tauc_gap_ev": 4.785, "electronic_dielectric_constant": 4.211, "hse06_gap_between_levels_at_gamma_ev": 4.436, "failures": ["It gave no elastic constants. They came out unstable, which this method's noise can cause."], "structure_from_the_learned_potential": {"cubic_cell_side_angstrom": 10.725, "positions_angstrom": {"Al": [[2.672, 10.442, 7.68], [9.592, 5.927, 1.268], [6.544, 8.929, 8.454], [4.34, 7.872, 2.709], [3.145, 10.326, 3.982], [5.199, 9.133, 5.675], [7.731, 3.332, 0.762], [2.903, 2.768, 8.596], [8.887, 7.246, 9.112]], "Hf": [[6.773, 7.122, 0.944], [0.684, 5.375, 7.396], [6.602, 6.441, 6.467], [8.326, 8.004, 4.063], [5.211, 1.894, 2.749]], "O": [[2.11, 3.692, 7.306], [2.463, 10.049, 9.373], [4.267, 2.974, 5.768], [5.672, 6.71, 2.704], [6.12, 0.271, 2.053], [4.255, 0.918, 4.361], [1.128, 1.957, 1.005], [8.461, 6.476, 10.618], [1.594, 0.708, 6.596], [5.022, 5.318, 7.49], [9.419, 1.86, 10.33], [3.408, 2.575, 2.455], [1.331, 4.451, 0.416], [7.759, 4.877, 7.17], [3.86, 0.707, 0.314], [2.601, 7.449, 2.56], [6.733, 8.449, 10.164], [8.912, 1.932, 7.866], [7.968, 2.386, 5.553], [3.901, 3.723, 9.652], [6.195, 10.678, 5.924], [7.714, 10.272, 8.137], [6.749, 4.871, 1.299], [8.151, 0.412, 3.93], [10.509, 3.965, 8.687], [3.649, 1.333, 7.91], [1.68, 9.02, 0.652], [0.22, 2.837, 3.567], [10.114, 1.094, 5.375], [0.368, 5.391, 2.562], [7.612, 7.49, 7.927], [0.132, 7.168, 0.821], [7.746, 0.03, 0.088], [2.378, 10.57, 2.355], [6.249, 3.273, 3.609], [9.069, 9.282, 5.658], [1.58, 9.64, 4.446], [2.439, 7.005, 9.761], [10.539, 6.772, 8.561], [1.445, 8.928, 7.447], [8.327, 6.474, 2.442], [5.255, 6.097, 10.255], [8.9, 4.192, 3.822], [4.302, 8.957, 4.092], [10.152, 0.033, 7.646], [9.486, 8.864, 9.51], [0.154, 6.236, 5.655], [10.285, 7.998, 3.722], [7.957, 6.216, 4.94], [3.56, 4.986, 1.489], [6.601, 8.183, 5.247], [2.601, 6.175, 7.13], [1.388, 2.058, 9.198], [0.221, 10.593, 10.172], [10.57, 3.795, 6.08], [3.823, 10.117, 6.352], [5.233, 10.041, 8.942], [2.037, 4.573, 4.38], [10.027, 10.279, 2.065], [6.108, 2.122, 7.428], [4.866, 8.527, 1.157], [5.192, 7.996, 7.322], [8.319, 2.09, 2.085], [7.627, 8.855, 2.281], [5.808, 2.726, 0.895], [7.303, 3.52, 9.714], [5.299, 5.558, 4.987], [9.424, 4.16, 0.745]], "Ta": [[7.517, 3.226, 7.912], [0.018, 4.862, 4.388], [2.072, 0.25, 0.422], [9.204, 0.115, 9.396], [4.755, 1.256, 6.331], [9.06, 2.243, 4.017], [8.173, 10.704, 2.022], [0.069, 3.145, 10.384], [4.908, 4.369, 0.358]], "Zr": [[0.287, 2.117, 7.165], [6.843, 5.158, 3.509], [5.52, 10.143, 0.143], [1.993, 6.429, 0.922], [0.851, 8.601, 9.475], [8.216, 0.362, 6.283], [0.312, 9.757, 5.986], [1.763, 3.487, 2.329], [0.822, 8.943, 2.576], [4.078, 6.7, 8.499], [3.599, 4.786, 5.806]]}}, "structure_relaxed_by_dft": {"cubic_cell_side_angstrom": 10.675, "positions_angstrom": {"Al": [[2.713, 10.374, 7.674], [9.469, 5.913, 1.19], [6.481, 8.917, 8.367], [4.289, 7.813, 2.709], [3.089, 10.263, 4.003], [5.179, 9.086, 5.632], [7.721, 3.215, 0.667], [2.891, 2.734, 8.6], [8.822, 7.233, 9.056]], "Hf": [[6.605, 6.983, 0.884], [0.714, 5.373, 7.404], [6.598, 6.411, 6.438], [8.285, 7.934, 4.02], [5.216, 1.819, 2.699]], "O": [[2.124, 3.67, 7.31], [2.43, 10.038, 9.368], [4.235, 2.982, 5.723], [5.614, 6.646, 2.708], [6.079, 0.165, 2.082], [4.114, 0.997, 4.264], [1.17, 2.016, 1.032], [8.327, 6.418, 10.514], [1.609, 0.682, 6.583], [5.066, 5.28, 7.499], [9.287, 1.882, 10.349], [3.7, 2.9, 1.994], [1.297, 4.478, 0.354], [7.832, 4.929, 7.136], [3.838, 0.688, 0.388], [2.531, 7.488, 2.611], [6.547, 8.334, 10.05], [8.916, 1.891, 7.847], [8.008, 2.447, 5.571], [3.859, 3.629, 9.719], [6.155, 10.65, 5.805], [7.658, 10.252, 8.07], [6.633, 4.744, 1.302], [8.106, 0.454, 3.935], [10.453, 3.935, 8.634], [3.648, 1.333, 7.88], [1.652, 8.96, 0.68], [0.274, 2.867, 3.528], [10.106, 1.095, 5.348], [0.48, 5.342, 2.524], [7.596, 7.521, 7.843], [0.059, 7.136, 0.806], [7.677, 10.655, 0.094], [2.309, 10.568, 2.392], [6.254, 3.168, 3.606], [9.052, 9.24, 5.562], [1.551, 9.522, 4.456], [2.416, 7.026, 9.69], [10.473, 6.76, 8.538], [1.504, 8.863, 7.445], [8.214, 6.386, 2.38], [5.112, 5.937, 10.333], [8.909, 4.202, 3.792], [4.284, 8.93, 4.063], [10.125, 10.657, 7.63], [9.398, 8.844, 9.502], [0.232, 6.285, 5.686], [10.234, 7.733, 3.652], [7.95, 6.159, 4.907], [3.404, 5.167, 1.574], [6.576, 8.131, 5.207], [2.64, 6.134, 7.182], [1.363, 2.028, 9.169], [0.182, 10.582, 10.175], [10.597, 3.825, 6.018], [3.797, 10.086, 6.27], [5.185, 10.064, 8.856], [2.068, 4.575, 4.372], [9.97, 10.198, 2.12], [6.102, 2.121, 7.344], [4.782, 8.443, 1.142], [5.16, 7.973, 7.281], [8.321, 2.064, 2.09], [7.59, 8.788, 2.275], [5.914, 2.542, 0.819], [7.345, 3.503, 9.575], [5.312, 5.499, 4.977], [9.364, 4.153, 0.741]], "Ta": [[7.538, 3.239, 7.779], [0.036, 4.951, 4.376], [2.029, 0.257, 0.464], [9.126, 0.152, 9.357], [4.727, 1.275, 6.284], [9.086, 2.265, 3.984], [8.115, 10.63, 2.037], [0.069, 3.14, 10.348], [4.761, 4.157, 0.583]], "Zr": [[0.315, 2.114, 7.116], [6.818, 5.084, 3.491], [5.466, 10.075, 0.123], [1.971, 6.496, 0.913], [0.822, 8.589, 9.435], [8.187, 0.371, 6.211], [0.33, 9.676, 6.017], [1.81, 3.61, 2.304], [0.782, 8.856, 2.61], [4.124, 6.652, 8.569], [3.602, 4.799, 5.822]]}}, "run_times": ["melt and quench on the learned potential PET-MAD-S 1.6 (with VASP's single points, to correct its pressure), 6 runs (100 to 102 atoms): 3,153 to 6,646 s each on 4 vCPUs (AMD EPYC, Intel Xeon).", "r²SCAN+rVV10 relaxation in VASP, 6 runs (100 to 102 atoms): 329 to 854 s each on 16 vCPUs (AMD EPYC, Intel Xeon).", "r²SCAN response to a field in VASP, 4 runs (100 to 102 atoms): 813 to 2,303 s each on 16 vCPUs (AMD EPYC, Intel Xeon).", "r²SCAN+rVV10 force constants in VASP, 4 runs (100 to 102 atoms): 534 to 738 s each on 16 vCPUs (AMD EPYC).", "r²SCAN+rVV10 elastic constants in VASP, 5 runs (100 to 102 atoms): 676 to 1,462 s each on 16 vCPUs (AMD EPYC, Intel Xeon).", "HSE06 levels in VASP, 4 runs (100 to 102 atoms): 145 to 436 s each on 16 vCPUs (AMD EPYC, Intel Xeon).", "r²SCAN optical spectrum in VASP, 4 runs (100 to 102 atoms): 439 to 769 s each on 16 vCPUs (Intel Xeon).", "r²SCAN+rVV10 elastic constants in VASP, with no result: 1,364 s on 16 vCPUs (AMD EPYC)."]}